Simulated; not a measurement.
{"material": "Mg5Tl2", "space_group": "Ibam (72)", "method": "Plane-wave PAW DFT in our DFT code, on a perfect, fully ordered crystal, which may really be disordered, or stable only at another pressure or temperature. The main method, r²SCAN, relaxed it at 0 K within its space group, and searched its primitive cell for a lower electronic or magnetic state. Its Fermi surface is in r²SCAN, PBEsol, LAK (the meta-GGA of Lebeda, Aschebrock and Kümmel), HSE06 and r²SCAN with spin–orbit coupling, all from that structure and any moments, with no further search. Spin–orbit coupling is left out unless it's named. The interpolated bands were cut into sheets at a row of energies, for a thermal mean at 295 K, and Chambers's formula was summed over the electrons' semiclassical orbits on them, without magnetic breakdown. Except in any section on phonons, the scattering isn't calculated. Every state is assumed to have either the same mean free path λ or the same relaxation time, whose size then cancels from the weak-field Hall coefficient. In r²SCAN, PBEsol, LAK, HSE06 and r²SCAN with spin–orbit coupling the sheets are the program's coarser ones, since the run with the usual ones failed. The Hall tensors for assumed scattering in r²SCAN, PBEsol, LAK, HSE06 and r²SCAN with spin–orbit coupling, at 295 K, and any bands' parts of them, come instead from further runs, in which our own code summed the weak-field limit of Chambers's formula over the sheets' triangles, with no orbits. Those sheets were cut at the usual accuracy, though in PBEsol, LAK, HSE06 and r²SCAN with spin–orbit coupling without the program's optional refinement.", "definitions": "The Hall tensor R is that of E = (R B) × J, and is negative for electrons. Its mean is a third of its trace. The Hall density is 1/|eR|, from that mean, and counts the carriers only for a single round pocket. ρλ is the resistivity times an equal path, and its mean is that of the mean conductivity. The Hall mobility is the size of the mean R over the mean resistivity, so in an anisotropic metal it mixes directions. It's left out where the anisotropy is extreme, or puts it above the mobility for every choice of axes. The ballistic conductance is per area of the named plane. x lies along a, y in the plane of a and b, and z at right angles to both.", "tests": "Our tests, as shares of a Hall tensor's largest component (or of 0.5e-10 m³/C, if that is more), for assumed scattering: in the main method, finer meshes and sheets moved about 4,000 metals' tensors at 0 K by a median 0.3%, about one in 100 by over 10%, and the worst by 56%. Our own sum over the triangles stands in for the orbits where the usual sheets failed, where ρλ differs over tenfold between directions, or where the tensors at 0 and 295 K lie very far apart. In PBEsol, VASP with BoltzTraP2 repeated 131 cells of up to 8 atoms within a median 2.5% for equal paths and 5% for equal times, though a tenth were over about 20% off, and the worst 73%. The finer settings moved the mean transverse magnetoresistance at 100 T nm by a median 0.3% of itself and up to 20%, where it's over 0.001%. HSE06's k-mesh is twice as coarse as the others', and neither it nor the phonons' meshes were tested.", "lab_check": "Our Hall coefficients missed their lab check, which was fixed beforehand for equal paths. In 15 nonmagnetic compounds at room temperature, two of them silicides and none an aluminide, the main method's differed from the measured ones by a median 59%, with one sign wrong, and 5 of 14 elements' signs were wrong too. For equal times the compounds' differed by 57%, with no sign wrong. With the phonons' own scattering they differed by 39%, with no sign wrong, in the 14 that gave a value. Most of the measurements are of films or were read off figures, and three doubtful ones were left out. Other studies of three of our worst misses, which we looked for only afterwards, differ from those used by up to tenfold and lie nearer to ours, so these figures may overstate our errors up to twofold.", "series": ["The Mg–Tl system: Hall coefficients", "Crystals in Ibam with 2+4+4 Mg and 4 X in the primitive cell: Hall coefficients"], "doubts": ["Some of these results are doubtful; see the notes after them."], "with_the_phonons'_scattering": "Its phonons weren't calculated, so its stability is unchecked too.", "Hall_coefficient_at_295_K_for_assumed_scattering_1e-10_m3_C": {"r²SCAN": {"equal_mean_free_paths": {"field along a": -1.88, "field along b": -0.964, "field along c": 1.71, "mean": -0.377}, "equal_relaxation_times": {"field along a": -1.55, "field along b": -1.61, "field along c": 1.17, "mean": -0.665}}, "PBEsol": {"equal_mean_free_paths": {"field along a": -1.96, "field along b": -0.77, "field along c": 0.478, "mean": -0.749}, "equal_relaxation_times": {"field along a": -1.72, "field along b": -1.53, "field along c": -0.075, "mean": -1.11}}, "LAK": {"equal_mean_free_paths": {"field along a": -1.78, "field along b": -0.593, "field along c": 1.85, "mean": -0.171}, "equal_relaxation_times": {"field along a": -1.35, "field along b": -1.26, "field along c": 1.21, "mean": -0.467}}, "HSE06": {"equal_mean_free_paths": {"field along a": -2.22, "field along b": -1.08, "field along c": 0.561, "mean": -0.914}, "equal_relaxation_times": {"field along a": -1.81, "field along b": -1.75, "field along c": 0.422, "mean": -1.04}}, "r²SCAN with spin–orbit coupling": {"equal_mean_free_paths": {"field along a": -3.28, "field along b": -4.12, "field along c": 0.85, "mean": -2.18}, "equal_relaxation_times": {"field along a": -2.72, "field along b": -3.88, "field along c": 0.798, "mean": -1.93}}}, "its_mean_for_equal_paths": {"sign": "All 5 methods with a value have it negative, though they share that assumption.", "range_across_methods_1e-10_m3_C": 2.01, "as_percent_of_their_mean_size": 230.0}, "from_that_mean": {"r²SCAN": {"sign": "as of electrons", "Hall_density_1e22_per_cm3": 16.5, "Hall_density_per_atom": 3.8, "Hall_mobility_for_each_nm_of_path_cm2_V_s": 0.231}, "PBEsol": {"sign": "as of electrons", "Hall_density_1e22_per_cm3": 8.33, "Hall_density_per_atom": 1.91, "Hall_mobility_for_each_nm_of_path_cm2_V_s": 0.493}, "HSE06": {"sign": "as of electrons", "Hall_density_1e22_per_cm3": 6.83, "Hall_density_per_atom": 1.57, "Hall_mobility_for_each_nm_of_path_cm2_V_s": 0.56}, "r²SCAN with spin–orbit coupling": {"sign": "as of electrons", "Hall_density_1e22_per_cm3": 2.86, "Hall_density_per_atom": 0.656, "Hall_mobility_for_each_nm_of_path_cm2_V_s": 1.24}}, "by_band_in_r²SCAN_for_equal_paths": {"about": "The bands near the Fermi level, upwards in energy, but for those with next to no part. Two that a screw axis sticks together on a face of the zone count as one.", "bands": [{"percent_of_the_conductivity": 0.0, "part_of_the_mean_Hall_coefficient_1e-10_m3_C": 0.04}, {"percent_of_the_conductivity": 5.4, "part_of_the_mean_Hall_coefficient_1e-10_m3_C": 2.25}, {"percent_of_the_conductivity": 49.2, "part_of_the_mean_Hall_coefficient_1e-10_m3_C": 0.912}, {"percent_of_the_conductivity": 31.7, "part_of_the_mean_Hall_coefficient_1e-10_m3_C": -1.93}, {"percent_of_the_conductivity": 9.4, "part_of_the_mean_Hall_coefficient_1e-10_m3_C": -0.99}, {"percent_of_the_conductivity": 4.3, "part_of_the_mean_Hall_coefficient_1e-10_m3_C": -0.645}, {"percent_of_the_conductivity": 0.0, "part_of_the_mean_Hall_coefficient_1e-10_m3_C": -0.014}]}, "magnetoresistance": {"about": "The rise of the resistivity in a field, in % and to no finer than 0.001, for equal paths. It depends only on the field times the path. A mean is over fields and currents along x, y and z. These values have no lab check.", "transverse_mean": {"r²SCAN": {"100 T nm": 4.8, "1000 T nm": 78.0}, "PBEsol": {"100 T nm": 5.6, "1000 T nm": 86.0}, "LAK": {"100 T nm": 5.0, "1000 T nm": 81.0}, "HSE06": {"100 T nm": 4.8, "1000 T nm": 78.0}, "r²SCAN with spin–orbit coupling": {"100 T nm": 3.5, "1000 T nm": 72.0}}, "longitudinal_mean": {"r²SCAN": {"100 T nm": 2.5, "1000 T nm": 30.0}, "PBEsol": {"100 T nm": 3.0, "1000 T nm": 33.0}, "LAK": {"100 T nm": 2.7, "1000 T nm": 31.0}, "HSE06": {"100 T nm": 2.5, "1000 T nm": 29.0}, "r²SCAN with spin–orbit coupling": {"100 T nm": 1.3, "1000 T nm": 21.0}}, "in_r²SCAN_at_100_T_nm": {"field along x": {"current along x": 2.9, "current along y": 4.9, "current along z": 5.7}, "field along y": {"current along x": 5.3, "current along y": 2.3, "current along z": 4.5}, "field along z": {"current along x": 4.5, "current along y": 3.8, "current along z": 2.4}}}, "Fermi_surface": {"r²SCAN": {"rho_lambda_1e-16_ohm_m2": {"along a": 17.2, "along b": 15.2, "along c": 16.7, "mean": 16.3}, "mean_speed_1e5_m_s": 8.83, "ballistic_conductance_1e15_S_m2": {"(001)": 0.449, "(100)": 0.423, "(010)": 0.465, "(110)": 0.45, "(101)": 0.456, "(011)": 0.451, "(111)": 0.458}}, "PBEsol": {"rho_lambda_1e-16_ohm_m2": {"along a": 15.8, "along b": 13.9, "along c": 16.0, "mean": 15.2}, "mean_speed_1e5_m_s": 8.69, "ballistic_conductance_1e15_S_m2": {"(001)": 0.475, "(100)": 0.464, "(010)": 0.51, "(110)": 0.486, "(101)": 0.486, "(011)": 0.479, "(111)": 0.489}}, "LAK": {"rho_lambda_1e-16_ohm_m2": {"along a": 16.5, "along b": 15.0, "along c": 15.9, "mean": 15.8}, "mean_speed_1e5_m_s": 9.2, "ballistic_conductance_1e15_S_m2": {"(001)": 0.468, "(100)": 0.44, "(010)": 0.476, "(110)": 0.465, "(101)": 0.474, "(011)": 0.469, "(111)": 0.475}}, "HSE06": {"rho_lambda_1e-16_ohm_m2": {"along a": 17.1, "along b": 14.8, "along c": 17.3, "mean": 16.3}, "mean_speed_1e5_m_s": 9.54, "ballistic_conductance_1e15_S_m2": {"(001)": 0.438, "(100)": 0.427, "(010)": 0.478, "(110)": 0.452, "(101)": 0.451, "(011)": 0.444, "(111)": 0.454}}, "r²SCAN with spin–orbit coupling": {"rho_lambda_1e-16_ohm_m2": {"along a": 18.5, "along b": 16.1, "along c": 18.8, "mean": 17.7}, "mean_speed_1e5_m_s": 8.11, "ballistic_conductance_1e15_S_m2": {"(001)": 0.394, "(100)": 0.383, "(010)": 0.428, "(110)": 0.419, "(101)": 0.418, "(011)": 0.406, "(111)": 0.422}}}, "at_0_K": {"Hall_coefficient_1e-10_m3_C": {"r²SCAN": {"equal_mean_free_paths": {"field along a": -2.21, "field along b": -1.29, "field along c": 1.96, "mean": -0.513}, "equal_relaxation_times": {"field along a": -1.7, "field along b": -1.88, "field along c": 0.884, "mean": -0.898}}}, "largest_change_of_a_component_with_finer_meshes_and_sheets_in_r²SCAN": {"equal_mean_free_paths": {"1e-10_m3_C": 0.002, "percent_of_the_largest_component": 0.1}, "equal_relaxation_times": {"1e-10_m3_C": 0.002, "percent_of_the_largest_component": 0.1}}}, "copper_calculated_likewise": {"Hall_coefficient_at_295_K_1e-10_m3_C": {"with_the_phonons'_scattering": {"r²SCAN": -0.399, "PBEsol": -0.389, "RPBE": -0.477}, "equal_mean_free_paths": {"r²SCAN": -0.357, "PBEsol": -0.358, "LAK": -0.35, "HSE06": -0.375}, "equal_relaxation_times": {"r²SCAN": -0.452, "PBEsol": -0.453, "LAK": -0.444, "HSE06": -0.472}}, "transverse_magnetoresistance_at_100_T_nm_percent": {"r²SCAN": 0.027, "PBEsol": 0.027, "LAK": 0.027, "HSE06": 0.028}}, "structure_in_r²SCAN": {"conventional_cell": {"lengths_A": [7.2955, 14.1037, 6.2426], "angles_deg": [90.0, 90.0, 90.0]}, "primitive_vectors_A": [[-3.6477, 7.0519, 3.1213], [3.6477, -7.0519, 3.1213], [3.6477, 7.0519, -3.1213]], "fractional_sites": [["Mg", 0.25, 0.25, 0.0], ["Mg", 0.75, 0.75, 0.0], ["Mg", 0.4817, 0.25, 0.2317], ["Mg", 0.0183, 0.25, 0.7683], ["Mg", 0.5183, 0.75, 0.7683], ["Mg", 0.9817, 0.75, 0.2317], ["Mg", 0.4114, 0.1642, 0.5756], ["Mg", 0.5886, 0.8358, 0.4244], ["Mg", 0.9114, 0.3358, 0.2473], ["Mg", 0.0886, 0.6642, 0.7527], ["Tl", 0.6215, 0.231, 0.8525], ["Tl", 0.3785, 0.769, 0.1475], ["Tl", 0.1215, 0.269, 0.3905], ["Tl", 0.8785, 0.731, 0.6095]]}, "notes_on_the_results": {"doubts": ["In r²SCAN its bands' parts of the mean Hall coefficient for equal paths nearly cancel, so unequal scattering could change even its sign."]}, "run_times": ["r²SCAN relaxation of the crystal, with a search for lower electronic states, in our DFT code (14 atoms): 1,814 s on 32 vCPUs (Intel Xeon).", "r²SCAN Fermi sheets at 295 K, with their orbits in a magnetic field, in our DFT code, in which at least one calculation stopped for want of memory: 84 s on 16 vCPUs (AMD EPYC 9755).", "r²SCAN Fermi sheets at 295 K, with their orbits in a magnetic field, in our DFT code (14 atoms): 153 s on 16 vCPUs (AMD EPYC).", "r²SCAN Fermi sheets at 0 K, with their orbits in a magnetic field, in our DFT code, 2 runs (14 atoms): 124 to 135 s each on 16 vCPUs (AMD EPYC, Intel Xeon).", "PBEsol Fermi sheets at 295 K, with their orbits in a magnetic field, in our DFT code, in which at least one calculation stopped for want of memory: 66 s on 16 vCPUs (AMD EPYC).", "PBEsol Fermi sheets at 295 K, with their orbits in a magnetic field, in our DFT code (14 atoms): 141 s on 16 vCPUs (AMD EPYC).", "LAK Fermi sheets at 295 K, with their orbits in a magnetic field, in our DFT code, in which at least one calculation stopped for want of memory: 263 s on 16 vCPUs (Intel Xeon).", "LAK Fermi sheets at 295 K, with their orbits in a magnetic field, in our DFT code (14 atoms): 320 s on 16 vCPUs (Intel Xeon).", "HSE06 Fermi sheets at 295 K, with their orbits in a magnetic field, in our DFT code, in which at least one calculation stopped for want of memory: 324 s on 16 vCPUs (AMD EPYC 9755).", "HSE06 Fermi sheets at 295 K, with their orbits in a magnetic field, in our DFT code (14 atoms): 102 s on 16 vCPUs (AMD EPYC).", "r²SCAN with spin–orbit coupling Fermi sheets at 295 K, with their orbits in a magnetic field, in our DFT code, in which at least one calculation stopped for want of memory: 984 s on 16 vCPUs (Intel Xeon).", "r²SCAN with spin–orbit coupling Fermi sheets at 295 K, with their orbits in a magnetic field, in our DFT code (14 atoms): 221 s on 16 vCPUs (AMD EPYC).", "r²SCAN Fermi sheets at 295 K, for the sum over their triangles, in our DFT code (14 atoms): 1,132 s on 16 vCPUs (Intel Xeon).", "PBEsol Fermi sheets at 295 K, for the sum over their triangles, in our DFT code, in which at least one calculation stopped for want of memory: 128 s on 16 vCPUs (Intel Xeon).", "PBEsol Fermi sheets at 295 K, for the sum over their triangles, in our DFT code (14 atoms): 45 s on 32 vCPUs (AMD EPYC).", "LAK Fermi sheets at 295 K, for the sum over their triangles, in our DFT code (14 atoms): 121 s on 16 vCPUs (AMD EPYC).", "HSE06 Fermi sheets at 295 K, for the sum over their triangles, in our DFT code (14 atoms): 203 s on 16 vCPUs (Intel Xeon).", "r²SCAN with spin–orbit coupling Fermi sheets at 295 K, for the sum over their triangles, in our DFT code, in which at least one calculation stopped for want of memory: 298 s on 16 vCPUs (AMD EPYC).", "r²SCAN with spin–orbit coupling Fermi sheets at 295 K, for the sum over their triangles, in our DFT code (14 atoms): 199 s on 32 vCPUs (Intel Xeon)."]}